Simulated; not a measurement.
{"formula": "Cd2TeS", "space_group": "P3m1", "property": "electric field gradients and quadrupole couplings", "method": {"name": "r²SCAN+rVV10", "program": "dft", "known_error": "In our tests on 74 crystals, 83 quadrupole couplings of various elements lay typically 10% from the measured ones, and within 25% four times in five, though small ones can be far off."}, "notes": ["The gradients are for atoms at rest. Vzz is the tensor's principal value of largest size. A coupling is the size of eQVzz/h, for the isotope's tabulated quadrupole moment Q (Stone, IAEA, INDC(NDS)-0833, 2021). A site's number counts its element's sites in the structure's order.", "Spin–orbit coupling is left out, which can move the gradients at and beside Te. In our tests it moved some heavy elements' by next to nothing, and Bi's in Bi₂Se₃ by over half.", "The remaining notes are on the crystal's structure and ground state.", "The ground state's two gaps alone don't show whether spin–orbit coupling has inverted the bands.", "With spin–orbit coupling a gap in r²SCAN+rVV10 is usually too narrow, unless the bands are inverted, so it needn't be nearer the real one than the gap without."], "caution": "The crystal's structure or ground state is in some doubt; see the notes after the results.", "structure": {"cell": {"a": 4.366, "c": 7.169}, "sites": [["Cd", "1a", 0, 0, 0], ["Cd", "1b", "1/3", "2/3", 0.447], ["Te", "1a", 0, 0, 0.6059], ["S", "1b", "1/3", "2/3", 0.0943]], "relaxed_in": "r²SCAN+rVV10", "starting_structure": "a calculated one from the Materials Project"}, "values": {"sites": {"Cd1": {"Vzz_1e21_V_per_m2": 1.71, "asymmetry": 0.0}, "Cd2": {"Vzz_1e21_V_per_m2": -2.25, "asymmetry": 0.0}, "Te": {"Vzz_1e21_V_per_m2": 11.3, "asymmetry": 0.0}, "S": {"Vzz_1e21_V_per_m2": -2.01, "asymmetry": 0.0, "Vzz_axis": "along c (towards a neighbouring Cd)", "isotope": "33S", "quadrupole_coupling_size_MHz": 3.37, "highest_NQR_line_MHz": 1.68}}}, "ground_state": {"method": "r²SCAN+rVV10", "program": "dft", "energy_above_hull_meV_per_atom": 52, "magnetic_order": "none"}, "notes_on_the_results": {"notes": ["By Löwdin's projections, S's p orbital along the axis of Vzz holds 1.75 electrons, and the two across it 1.73 each on average. These counts move charge from anions to cations, so they compare only between sites with like neighbours, and to about 0.03 electron. In our tests an imbalance of under 0.2 electron followed the gradient poorly.", "The remaining notes are on the crystal's structure and ground state.", "Another structure of this formula, one from Alexandria in space group I-42d, lies 33 meV per atom below the crystal.", "In r²SCAN+rVV10, a gap as narrow as this crystal's is often half the real one, or less."]}, "run_times": {"this_property": ["r²SCAN+rVV10 single point with electric field gradients (4 atoms, 450 k-points): 13 s on 4 vCPUs (AMD EPYC).", "r²SCAN+rVV10 single point (4 atoms, 450 k-points): 14 s on 4 vCPUs (AMD EPYC).", "Together these used 1.8 vCPU-minutes."]}}